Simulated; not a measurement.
{"formula": "Cu5Au2Zn", "space_group": "I4/mmm", "property": "Mössbauer parameters", "of": {"nucleus": "197Au"}, "method": {"name": "r²SCAN", "program": "dft", "known_error": "Those of linear gold(I) were 11 to 38% too small, and those of square-planar gold(III) up to 1.9 mm/s off, most of all where the measured one is near zero."}, "notes": ["Spin–orbit coupling is left out, which can move the gradients at and beside Au. In our tests it moved some heavy elements' by next to nothing, and Bi's in Bi₂Se₃ by over half."], "caution": "The crystal's structure or ground state is in some doubt; see the notes after the results.", "values": {"sites": {"Au": {"isomer_shift_mm_per_s": null, "quadrupole_splitting_mm_per_s": -0.15, "Vzz_1e21_V_per_m2": -1.39, "asymmetry": 0, "Vzz_axis": "along c (along its bonds to Cu and Zn)"}}}, "structure": {"cell": {"a": 4.265, "c": 11.632}, "sites": [["Cu", "2a", 0, 0, 0], ["Cu", "8g", 0, 0.5, 0.1126], ["Au", "4e", 0, 0, 0.2489], ["Zn", "2b", 0, 0, 0.5]], "relaxed_in": "r²SCAN", "starting_structure": "a calculated one from the Alexandria database"}, "ground_state": {"method": "r²SCAN", "program": "dft", "energy_above_hull_meV_per_atom": 35, "magnetic_order": "none"}, "notes_on_the_results": {"notes": ["The parameters are for atoms at rest. Velocities are for the γ ray of 77.3 keV. The splitting has the sign of eQVzz, for the ground level's tabulated quadrupole moment Q of +547 mb (Stone, IAEA, INDC(NDS)-0833, 2021).", "At Au the isomer shift comes out as +1.82 mm/s.", "At Au, a coarser mesh of k-points changes the quadrupole splitting by 0.02 mm/s.", "By Löwdin's projections in the DFT code, Au's d orbitals hold 9.77 electrons, and dxy + dx²−y² − (dxz + dyz)/2 − dz² is +0.01, with z along the axis of Vzz. These counts move charge from anions to cations, so they compare only between sites with like neighbours, and to about 0.03 electron. A positive imbalance makes Vzz more positive, but uneven p orbitals, which aren't counted, often outweigh it.", "The isomer shift is against a source in Pt, from the density at the nucleus by a straight line that is fitted to the measured shifts of 12 sites. It misses those by nearly a fifth of their range, so the shift isn't given as a value.", "The remaining notes are on the crystal's structure and ground state.", "The crystal's relaxation moved far from the starting structure."]}, "run_times": {"this_property": ["r²SCAN single point with electric field gradients (8 atoms, 4,000 k-points): 48 s on 4 vCPUs (Intel Xeon).", "r²SCAN single point with electric field gradients on a coarser k-mesh as a check (8 atoms, 1,944 k-points): 32 s on 4 vCPUs (Intel Xeon).", "r²SCAN single point (8 atoms, 864 k-points): 36 s on 4 vCPUs (Intel Xeon).", "Together these used 7.7 vCPU-minutes."]}}